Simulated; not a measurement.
{"formula": "CrIr3", "space_group": "Pmmn", "property": "Mössbauer parameters", "of": {"nucleus": "193Ir"}, "method": {"name": "r²SCAN", "program": "dft", "known_error": "These runs use the DFT code's usual PAW data, as the ground state did."}, "notes": ["The hyperfine field rests on the calculated magnetic order, leaves out its orbital and dipolar parts, which can be as large, and isn't given as a value. It has hardly been tested at this nucleus, and may be several times off.", "Spin–orbit coupling is left out, which can move the gradients at and beside Ir. In our tests it moved some heavy elements' by next to nothing, and Bi's in Bi₂Se₃ by over half.", "The gradients are those of the magnetic state, whose order, uneven filling of the orbitals or slight distortion can give a site a gradient or an asymmetry that the structure's symmetry forbids.", "The remaining notes are on the crystal's structure and ground state.", "r²SCAN puts the magnetic metals Cr, Fe and Co too low in energy beside many of their compounds, so one that has been made can seem unstable, most of all where that element is among its competing phases.", "r²SCAN can give a metal moments that are too large, or that the real one lacks, and can choose the wrong order."], "structure": {"origin_choice": 2, "cell": {"a": 4.32, "b": 5.419, "c": 4.696}, "sites": [["Cr", "2a", 0.25, 0.25, 0.1665], ["Ir", "2b", 0.25, 0.75, 0.164], ["Ir", "4e", 0.25, 0.0012, 0.6687]], "relaxed_in": "r²SCAN", "starting_structure": "a calculated one from the Alexandria database"}, "values": {"sites": {"Ir1": {"isomer_shift_mm_per_s": 0.59, "quadrupole_splitting_mm_per_s": -0.98, "Vzz_1e21_V_per_m2": -6.3, "asymmetry": 0.17, "Vzz_axis": "along a", "contact_hyperfine_field_T": null}, "Ir2": {"isomer_shift_mm_per_s": 0.56, "quadrupole_splitting_mm_per_s": -0.51, "Vzz_1e21_V_per_m2": -3.2, "asymmetry": 0.4, "Vzz_axis": "along a", "contact_hyperfine_field_T": null}}, "mean_isomer_shift_mm_per_s": 0.57}, "ground_state": {"method": "r²SCAN", "program": "dft", "energy_above_hull_meV_per_atom": 66, "magnetic_order": "antiferromagnetic"}, "notes_on_the_results": {"notes": ["The parameters are for atoms at rest. Velocities are for the γ ray of 73 keV. The splitting has the sign of eQVzz, for the ground level's tabulated quadrupole moment Q of +751 mb (Stone, IAEA, INDC(NDS)-0833, 2021). A site's number counts its element's sites in the structure's order.", "At Ir1 the calculation gives a contact hyperfine field of size 41.4 T.", "At Ir2 the calculation gives a contact hyperfine field of size 14.5 T.", "By Löwdin's projections in the DFT code, Ir1's d orbitals hold 7.85 electrons, and dxy + dx²−y² − (dxz + dyz)/2 − dz² is +0.01, with z along the axis of Vzz; Ir2's d orbitals hold 7.87 electrons, and dxy + dx²−y² − (dxz + dyz)/2 − dz² is +0.02, with z along the axis of Vzz. These counts move charge from anions to cations, so they compare only between sites with like neighbours, and to about 0.03 electron. A positive imbalance makes Vzz more positive, but uneven p orbitals, which aren't counted, often outweigh it.", "The isomer shift is against Ir metal, from the density at the nucleus by a straight line that is fitted to the measured shifts of 7 sites. So few sites make the known error itself unsure, and five of them are complex ions, which we calculated in salts of our own choice.", "The remaining notes are on the crystal's structure and ground state.", "The crystal lies 66 meV per atom above another structure of this formula, one from the Materials Project in space group Pm-3m."]}, "run_times": {"this_property": ["r²SCAN single point with electric field gradients (16 atoms, 880 k-points, spin-polarised): 1.9 min on 16 vCPUs (Intel Xeon).", "r²SCAN single point with electric field gradients on a coarser k-mesh as a check (16 atoms, 392 k-points, spin-polarised): 25 s on 16 vCPUs (Intel Xeon).", "r²SCAN single point (16 atoms, 392 k-points, spin-polarised): 34 s on 16 vCPUs (AMD EPYC).", "Together these used 46 vCPU-minutes."]}}